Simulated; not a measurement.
{"formula": "AlF3", "space_group": "Cmcm", "property": "point defect", "of": {"defect": "Ge on Al's site", "site": ["Al", "8d", 0.25, 0.25, 0]}, "method": {"name": "HSE06 supercell at one k-point, with the atoms held where r²SCAN left them after a search in PBEsol, and corrected for its size", "program": "VASP 6.6.1, with our DFT code for the band gap and the permittivities, and pydefect 0.10.1 for the correction", "known_error": "Twenty donors' levels were 0.13 eV from measured ones on average, but the eight deeper than 0.1 eV were 0.3 off and the worst 1.2."}, "notes": ["Only the nearest neighbours are listed, so longer bonds may be left out.", "The remaining notes are on the crystal's structure and ground state.", "A real form can lie above another if it is made at high pressure or temperature. DFT can also misrank two forms, as r²SCAN puts rutile above anatase, and hcp Co above bcc.", "The gap of a halide in r²SCAN is typically 25 to 35% too narrow, by our tests."], "caution": "Some of these results are doubtful; see the notes after them.", "structure": {"cell": {"a": 6.927, "b": 11.936, "c": 7.083}, "sites": [["Al", "4a", 0, 0, 0], ["Al", "8d", 0.25, 0.25, 0], ["F", "4c", 0, 0.0274, 0.25], ["F", "8f", 0, 0.2861, 0.0355], ["F", "8g", 0.2223, 0.7269, 0.25], ["F", "16h", 0.1841, 0.1051, 0.5313]], "relaxed_in": "r²SCAN", "starting_structure": "a measured one from the Crystallography Open Database"}, "values": {"host_band_gap_eV": 10.26, "stable_charges": [1, -1], "further_charges_may_be_stable": true, "transition_levels": [{"charges": "+1/-1", "above_valence_band_eV": 6.41, "below_conduction_band_eV": 3.84}]}, "ground_state": {"method": "r²SCAN", "program": "our DFT code", "energy_above_hull_meV_per_atom": 8, "magnetic_order": "none"}, "notes_on_the_results": {"notes": ["Charges from +1 to −1 were calculated, in a supercell of 72 atoms whose images lie 9.9 Å apart. There, at one mean-value k-point, away from Γ, VASP relaxed ten defect structures with PBEsol, and then, with r²SCAN, the best at each charge that the defect held. A relaxation stops, often at its first step in the second functional, once it is predicted to gain under 4 meV more in the first or 8 meV in the second, and that gain is counted. One that runs out of steps may have up to 50 meV left. The size correction (after Kumagai and Oba) uses a static permittivity of 4.1 to 4.3 by axis. Of two sites it is on the one that is lowest at a charge of +1, by 0.01 eV in PBEsol. Its other charges were started only there, and on another site its levels may differ.", "VASP then ran HSE06 on three of the defect's structures and on the perfect cell, with the atoms held. Those are the states that were stable in r²SCAN or might become so, and the hybrid hasn't tested any other charge. The valence-band top is the perfect cell's highest level, moved by r²SCAN's step from its k-point to the true top, and the gap of 10.3 eV is HSE06's by our DFT code.", "As the Fermi level rises through the gap, the defect's charge goes from +1 to −1. (+1/−1) lies 6.41 eV above the valence-band top and 3.84 eV below the conduction-band bottom. It takes more than one electron at once, but there the charge 0 lies 0.04 eV higher, so near that a negative U isn't shown.", "Counting from the valence-band top, the study from r²SCAN's energies, in the same gap, has (+1/0) at 6.49 eV; (0/−1) at 6.50 eV.", "At a charge of +1, it has 6 F at 1.80 Å, where Al had 6 F at 1.80 Å. At a charge of −1, it has 6 F at 2.06 to 2.22 Å, where Al had 6 F at 1.80 Å.", "HSE06 often makes so wide a gap too narrow, by a few tenths of an eV or, in the widest, by over 2 eV, so levels may lie further from one edge or both than is given, and one just inside the true gap may be missed.", "The remaining notes are on the crystal's structure and ground state.", "The crystal lies 8 meV per atom above another structure of this formula, a measured one (COD 1000467) in space group R-3c."]}, "run_times": {"this_property": ["Our DFT code, r²SCAN single point (24 atoms, 36 k-points): 9 s on 4 vCPUs (AMD EPYC).", "Our DFT code, HSE06 single point with band energies (24 atoms, 3×3×3 k-mesh, bands at 1 k-point): 30 s on 16 vCPUs (AMD EPYC).", "Our DFT code, r²SCAN single point with band energies (24 atoms, 84 k-points, bands at 4 k-points): 16 s on 4 vCPUs (AMD EPYC).", "Our DFT code, r²SCAN DFPT Γ-point phonons, permittivity and Born charges with their ground state (24 atoms, 36 k-points, further k-points of its own for the field's response): 34 s on 16 vCPUs (AMD EPYC).", "pydefect, finite-size charge corrections, 11 runs: 2 s each on 4 vCPUs (AMD EPYC), summing to 22 s.", "Its runs, timed or not, include those on the perfect crystal, and the semilocal search for the defect's structures."]}}